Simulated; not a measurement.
{"formula": "LaVO2(IO3)4·H2O", "space_group": "P2_1", "property": "electric field gradients and quadrupole couplings", "method": {"name": "r²SCAN", "program": "dft", "known_error": "In our tests on 74 crystals, 83 quadrupole couplings of various elements lay typically 10% from the measured ones, and within 25% four times in five, though small ones can be far off."}, "notes": ["The gradients are for atoms at rest. Vzz is the tensor's principal value of largest size. A coupling is the size of eQVzz/h, for the isotope's tabulated quadrupole moment Q (Stone, IAEA, INDC(NDS)-0833, 2021). A site's number counts its element's sites in the structure's order.", "Spin–orbit coupling is left out, which can move the gradients at and beside I. In our tests it moved some heavy elements' by next to nothing, and Bi's in Bi₂Se₃ by over half.", "Our tests had no ²H. Where water or a CH₃, NH₃ or NH₄ group turns, a measured coupling is an average, and can be far smaller.", "The remaining notes are on the crystal's structure and ground state.", "A real form can lie above another if it is made at high pressure or temperature. DFT can also misrank two forms, as r²SCAN puts rutile above anatase, and hcp Co above bcc.", "In our tests on thirteen oxides of pentavalent V, the gap in r²SCAN was from 13% narrower than the measured one to 30% wider, and more often wider."], "caution": "Some of these results are doubtful; see the notes after them.", "values": {"sites": {"La": {"Vzz_1e21_V_per_m2": 9.98, "asymmetry": 0.92, "isotope": "139La", "quadrupole_coupling_size_MHz": 49.7, "highest_NQR_line_MHz": 9.68}, "V": {"Vzz_1e21_V_per_m2": -6.71, "asymmetry": 0.67, "isotope": "51V", "quadrupole_coupling_size_MHz": 8.44, "highest_NQR_line_MHz": 1.72}, "H1": {"Vzz_1e21_V_per_m2": 3.34, "asymmetry": 0.17, "isotope": "2H", "quadrupole_coupling_size_MHz": 0.231, "highest_NQR_line_MHz": 0.183}, "H2": {"Vzz_1e21_V_per_m2": 3.38, "asymmetry": 0.18, "isotope": "2H", "quadrupole_coupling_size_MHz": 0.233, "highest_NQR_line_MHz": 0.186}, "I1": {"Vzz_1e21_V_per_m2": -52.3, "asymmetry": 0.1, "Vzz_axis": "at 55° to its shortest bond (to O)", "isotope": "127I", "quadrupole_coupling_size_MHz": 870, "highest_NQR_line_MHz": 260}, "I2": {"Vzz_1e21_V_per_m2": -53.4, "asymmetry": 0.12, "Vzz_axis": "at 58° to its shortest bond (to O)", "isotope": "127I", "quadrupole_coupling_size_MHz": 889, "highest_NQR_line_MHz": 266}, "I3": {"Vzz_1e21_V_per_m2": -59.2, "asymmetry": 0.39, "Vzz_axis": "at 50° to its shortest bond (to O)", "isotope": "127I", "quadrupole_coupling_size_MHz": 985, "highest_NQR_line_MHz": 287}, "I4": {"Vzz_1e21_V_per_m2": -52.3, "asymmetry": 0.17, "Vzz_axis": "at 54° to its shortest bond (to O)", "isotope": "127I", "quadrupole_coupling_size_MHz": 871, "highest_NQR_line_MHz": 260}, "O1": {"Vzz_1e21_V_per_m2": 15.4, "asymmetry": 0.06, "isotope": "17O", "quadrupole_coupling_size_MHz": 9.53, "highest_NQR_line_MHz": 2.86}, "O2": {"Vzz_1e21_V_per_m2": 13.9, "asymmetry": 0.22, "isotope": "17O", "quadrupole_coupling_size_MHz": 8.62, "highest_NQR_line_MHz": 2.56}, "O3": {"Vzz_1e21_V_per_m2": 14.8, "asymmetry": 0.1, "isotope": "17O", "quadrupole_coupling_size_MHz": 9.19, "highest_NQR_line_MHz": 2.75}, "O4": {"Vzz_1e21_V_per_m2": 14.7, "asymmetry": 0.3, "isotope": "17O", "quadrupole_coupling_size_MHz": 9.12, "highest_NQR_line_MHz": 2.69}, "O5": {"Vzz_1e21_V_per_m2": -14.6, "asymmetry": 0.51, "isotope": "17O", "quadrupole_coupling_size_MHz": 9.04, "highest_NQR_line_MHz": 2.59}, "O6": {"Vzz_1e21_V_per_m2": 14.3, "asymmetry": 0.26, "isotope": "17O", "quadrupole_coupling_size_MHz": 8.85, "highest_NQR_line_MHz": 2.62}, "O7": {"Vzz_1e21_V_per_m2": 12.2, "asymmetry": 0.58, "isotope": "17O", "quadrupole_coupling_size_MHz": 7.54, "highest_NQR_line_MHz": 2.14}, "O8": {"Vzz_1e21_V_per_m2": 14.8, "asymmetry": 0.19, "isotope": "17O", "quadrupole_coupling_size_MHz": 9.18, "highest_NQR_line_MHz": 2.74}, "O9": {"Vzz_1e21_V_per_m2": 3.83, "asymmetry": 0.65, "isotope": "17O", "quadrupole_coupling_size_MHz": 2.37, "highest_NQR_line_MHz": 0.665}, "O10": {"Vzz_1e21_V_per_m2": 15.3, "asymmetry": 0.1, "isotope": "17O", "quadrupole_coupling_size_MHz": 9.45, "highest_NQR_line_MHz": 2.83}, "O11": {"Vzz_1e21_V_per_m2": 12.9, "asymmetry": 0.1, "isotope": "17O", "quadrupole_coupling_size_MHz": 8.01, "highest_NQR_line_MHz": 2.4}, "O12": {"Vzz_1e21_V_per_m2": 4.47, "asymmetry": 0.96, "isotope": "17O", "quadrupole_coupling_size_MHz": 2.77, "highest_NQR_line_MHz": 0.736}, "O13": {"Vzz_1e21_V_per_m2": 14.3, "asymmetry": 0.34, "isotope": "17O", "quadrupole_coupling_size_MHz": 8.85, "highest_NQR_line_MHz": 2.6}, "O14": {"Vzz_1e21_V_per_m2": 13.4, "asymmetry": 0.2, "isotope": "17O", "quadrupole_coupling_size_MHz": 8.32, "highest_NQR_line_MHz": 2.48}, "O15": {"Vzz_1e21_V_per_m2": 14.8, "asymmetry": 0.12, "isotope": "17O", "quadrupole_coupling_size_MHz": 9.19, "highest_NQR_line_MHz": 2.75}}}, "structure": {"cell": {"a": 7.294, "b": 13.856, "c": 7.17, "beta": 116.47}, "sites": [["La", "2a", 0.0759, 0.0057, 0.3894], ["V", "2a", 0.4189, 0.6667, 0.1998], ["H", "2a", 0.2842, 0.287, 0.4661], ["H", "2a", 0.1789, 0.227, 0.2561], ["I", "2a", 0.1503, 0.1449, 0.8948], ["I", "2a", 0.2553, 0.747, 0.6775], ["I", "2a", 0.2539, 0.4394, 0.1655], ["I", "2a", 0.4751, 0.9115, 0.1947], ["O", "2a", 0.0394, 0.398, 0.9328], ["O", "2a", 0.0453, 0.6623, 0.5593], ["O", "2a", 0.1068, 0.8527, 0.5598], ["O", "2a", 0.0823, 0.0283, 0.7697], ["O", "2a", 0.2505, 0.2874, 0.3174], ["O", "2a", 0.2469, 0.7533, 0.9284], ["O", "2a", 0.2614, 0.5579, 0.0399], ["O", "2a", 0.1454, 0.1147, 0.138], ["O", "2a", 0.2647, 0.6985, 0.2989], ["O", "2a", 0.2838, 0.4721, 0.6724], ["O", "2a", 0.3913, 0.9253, 0.3961], ["O", "2a", 0.3931, 0.1062, 0.6143], ["O", "2a", 0.4133, 0.2886, 0.7315], ["O", "2a", 0.4282, 0.1381, 0.0021], ["O", "2a", 0.4592, 0.3847, 0.1257]], "relaxed_in": "r²SCAN", "starting_structure": "a measured one from the Crystallography Open Database"}, "ground_state": {"method": "r²SCAN", "program": "dft", "energy_above_hull_meV_per_atom": 11, "magnetic_order": "none"}, "notes_on_the_results": {"notes": ["By Löwdin's projections, I2's p orbital along the axis of Vzz holds 1.15 electrons, and the two across it 0.83 each on average; I3's p orbital along the axis of Vzz holds 1.15 electrons, and the two across it 0.83 each on average; I4's p orbital along the axis of Vzz holds 1.15 electrons, and the two across it 0.84 each on average. These counts move charge from anions to cations, so they compare only between sites with like neighbours, and to about 0.03 electron. In our tests such counts followed large changes of a gradient, but not always those of about 10%.", "Where the asymmetry is near 1, Vzz's sign and axis say little.", "The remaining notes are on the crystal's structure and ground state.", "The crystal's relaxation moved far from the starting structure.", "The crystal lies 11 meV per atom above another structure of this formula, one from the Materials Project in space group P2_1 too but with its atoms arranged differently."]}, "run_times": {"this_property": ["r²SCAN single point with electric field gradients (46 atoms, 60 k-points): 46 s on 16 vCPUs (AMD EPYC).", "r²SCAN single point (46 atoms, 60 k-points): 74 s on 16 vCPUs (AMD EPYC).", "Together these used 32 vCPU-minutes."]}}